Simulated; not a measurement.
{"formula": "Ta2Si", "space_group": "I4/mcm", "property": "surface energy and work function", "of": {"face": "(1 0 1)", "termination": "Ta, with Si at 0.34 Å beneath it as cut"}, "method": {"name": "r²SCAN on a slab", "program": "dft", "known_error": "In our r²SCAN tests, work functions were 0.2 eV too low on average and up to 0.7 (37 faces of 16 crystals), and five elements' mean surface energies within 21% of measurement; compounds' are untested."}, "notes": ["The surface stress is rough: in our test on one face of a metal, it went from 0.8 to 1.9 N/m with the mesh and the thickness.", "The cut breaks 36.6 Ta–Ta (2.85 to 3.26 Å), 16.3 Ta–Si (2.63 Å) and 4.1 Si–Si (2.52 Å) bonds per nm², for the two new faces together.", "The slab is bare and stoichiometric. A learned potential (PET-OMat) chose its cut and starting positions, from which r²SCAN relaxed it. A reconstruction may have been missed, and no other thickness was tried.", "The values leave out spin–orbit coupling."], "values": {"surface_energy_J_per_m2": 2.78, "work_function_eV": 3.98, "tensile_surface_stress_averaged_over_directions_N_per_m": 3.0, "outer_atoms_move_out_from_slab_middle_A": {"Ta": -0.22}}, "structure": {"cell": {"a": 6.169, "c": 5.048}, "sites": [["Ta", "8h", 0.1636, 0.6636, 0], ["Si", "4a", 0, 0, 0.25]], "relaxed_in": "r²SCAN", "starting_structure": "a calculated one from the Materials Project", "slab": {"atoms": 24, "thickness_A": 15.6, "surface_cell": {"a": 5.04, "b": 5.04, "gamma": 104.5}}}, "ground_state": {"method": "r²SCAN", "program": "dft", "energy_above_hull_meV_per_atom": 0, "magnetic_order": "none"}, "notes_on_the_results": {"notes": ["The remaining notes are on the crystal's structure and ground state.", "Spin–orbit coupling takes the ground state's density of states at the Fermi level from 0.47 to 0.37 per eV per atom."]}, "run_times": {"this_property": ["The learned potential PET-OMat, first guess at the structure, which DFT may not use (6 atoms): 16 s on 4 vCPUs (AMD EPYC).", "The learned potential PET-OMat, screening and relaxations of candidate slabs, 4 runs (at most 112 atoms): from 25 s (1 face) to 1.7 min (13 faces) on 16 vCPUs, summing to 3.1 min.", "r²SCAN relaxation in a fixed cell, 5 runs (cell with vacuum): from 1.8 min (24 atoms, 64 k-points, 6 steps) to 9.8 min (60 atoms, 24 k-points, 7 steps) on 16 vCPUs, summing to 20 min.", "r²SCAN single point, 6 runs: from 23 s (24 atoms, 121 k-points, cell with vacuum) to 5.0 min (60 atoms, 55 k-points, cell with vacuum) on 16 vCPUs, summing to 9.7 min.", "r²SCAN single point, 3 runs (6 atoms): from 32 s (1,815 k-points) to 37 s (2,178 k-points) on 4 vCPUs (AMD EPYC), summing to 1.8 min.", "Together these used 9.0 vCPU-hours.", "These runs were for 5 cuts of its faces together."]}}